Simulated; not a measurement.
{"material": "amorphous Si₀.₈Mg₀.₂O₁.₈ on 4H-SiC", "family": "amorphous insulators on GaN and silicon carbide", "design": {"channel": "4H-SiC", "host": "Si", "guest": "Mg", "share": 0.2, "nitrogen": 0}, "what": "one periodic stack of amorphous Si₀.₈Mg₀.₂O₁.₈ and 4H-SiC(0001), with two interfaces", "formula": "Mg8C120H24O84Si152", "method": "Quenched from the melt with the learned potential PET-MAD, and partly relaxed in r²SCAN with the channel's inner planes held. The barriers use this stack's line-up, HSE06 edges for the channel, and dielectric-dependent PBE0 edges for the vibrating glass. The channel is two mirrored halves, whose backs are capped with hydrogen and face each other across a gap.", "check_against_measurements": {"summary": "Barriers for holes were compared with 18 photoemission values from three groups, mostly of simple oxides on GaN. A change of insulator within one group's values was 0.63 eV off, against 1.03 eV for predicting no change, but among the metal oxides alone it was hardly better than predicting no change. Barriers for electrons failed the same check (1.6 eV off, no better than no change), and oxynitrides, the interface's own dipole and the other properties are unchecked.", "properties": {"barrier for holes": {"bar": "missed, with an error in a change of 0.63 eV, where 0.5 was allowed and predicting no change gives 1.03", "least_change_taken_as_resolved": "0.65 eV"}}, "failed": {"barrier for electrons": "an error in a change of 1.63 eV, against a bar of 0.50 and 1.60 for predicting no change"}}, "known_limit": "Against 12 measured cases on GaN and SiC, ten of this method's conduction edges were within about 0.8 eV, as often high as low. MgO's was about 3 eV too low, and that of an oxide of Al and Ti 1.5 eV too high. So a change in the barrier for electrons between insulators was no better than predicting none.", "caveats": ["By our own rule, a cell is partly crystallised if its cations' strongest Bragg peak is over half a perfect crystal's. Glassy ones have 0.15 to 0.4 of it, and some lie between.", "The hybrid's gaps of these glasses can miss those of real films by about 2 eV either way. Silica's is 9.9 eV against a measured 8.9 (Afanas'ev and Stesmans, 2000), and MgO's barriers on GaN are 2.3 eV for holes and 0.1 for electrons, against a measured 1.2 and 2.8 (Supardan and colleagues, 2019)."], "against_photoemission": "This very pair wasn't compared. In the check's SiO₂ on 4H-SiC, the insulator's conduction edge over the channel's valence edge is 0.13 eV above one group's measured value, and the barrier for holes is 0.88 eV above one group's measured value. This design may miss by another amount.", "quench_ps": 13.8, "partly_crystallised": false, "strongest_bragg_peak_of_the_cations": 0.192, "barriers_ev": {"electrons": 1.632, "holes": 3.938}, "r2scan_gap_at_one_k_point_ev": 2.459, "largest_force_left_ev_angstrom": 0.138, "structure_from_learned_potential": {"lattice_angstrom": [[9.228, 5.328, 0.0], [-9.228, 5.328, 0.0], [0.0, 0.0, 46.589]], "sites_fractional": [["Si", 0.0067, 0.5061, 0.5885], ["Si", 0.1627, 0.8295, 0.5891], ["Si", 0.0025, 0.0037, 0.588], ["Si", 0.1612, 0.3281, 0.5884], ["Si", 0.3329, 0.6713, 0.5884], ["Si", 0.3369, 0.1683, 0.5903], ["Si", 0.5031, 0.5043, 0.5876], ["Si", 0.6662, 0.8366, 0.5851], ["Si", 0.5036, 0.0026, 0.5911], ["Si", 0.6741, 0.3367, 0.5897], ["Si", 0.8318, 0.672, 0.5871], ["Si", 0.8368, 0.1699, 0.5872], ["C", 0.1686, 0.6685, 0.5736], ["C", 0.334, 0.0002, 0.5769], ["C", 0.1708, 0.1675, 0.5747], ["C", 0.3318, 0.4999, 0.5764], ["C", 0.4988, 0.8357, 0.5745], ["C", 0.5041, 0.3356, 0.5763], ["C", 0.6666, 0.6686, 0.5727], ["C", 0.8358, 0.0033, 0.5738], ["C", 0.669, 0.1691, 0.5753], ["C", 0.8376, 0.5056, 0.5758], ["C", 0.9996, 0.8364, 0.5748], ["C", 0.0005, 0.3371, 0.5742], ["Si", 0.1671, 0.667, 0.5339], ["Si", 0.3335, 1.0, 0.5354], ["Si", 0.1678, 0.1666, 0.5344], ["Si", 0.3326, 0.4998, 0.5348], ["Si", 0.499, 0.8339, 0.5342], ["Si", 0.5006, 0.3332, 0.5349], ["Si", 0.6667, 0.6667, 0.5332], ["Si", 0.834, 0.0007, 0.5337], ["Si", 0.6667, 0.1669, 0.5347], ["Si", 0.8341, 0.5008, 0.5346], ["Si", 0.0001, 0.8341, 0.5343], ["Si", 0.0, 0.3342, 0.534], ["C", 0.1667, 0.5, 0.5208], ["C", 0.3333, 0.8333, 0.5208], ["C", 0.1667, 1.0, 0.5208], ["C", 0.3333, 0.3333, 0.5208], ["C", 0.5, 0.6667, 0.5208], ["C", 0.5, 0.1667, 0.5208], ["C", 0.6667, 0.5, 0.5208], ["C", 0.8333, 0.8333, 0.5208], ["C", 0.6667, 1.0, 0.5208], ["C", 0.8333, 0.3333, 0.5208], ["C", 0.0, 0.6667, 0.5208], ["C", 0.0, 0.1667, 0.5208], ["Si", 0.1667, 0.5, 0.4801], ["Si", 0.3333, 0.8333, 0.4801], ["Si", 0.1667, 1.0, 0.4801], ["Si", 0.3333, 0.3333, 0.4801], ["Si", 0.5, 0.6667, 0.4801], ["Si", 0.5, 0.1667, 0.4801], ["Si", 0.6667, 0.5, 0.4801], ["Si", 0.8333, 0.8333, 0.4801], ["Si", 0.6667, 1.0, 0.4801], ["Si", 0.8333, 0.3333, 0.4801], ["Si", 0.0, 0.6667, 0.4801], ["Si", 0.0, 0.1667, 0.4801], ["C", 0.1667, 0.6667, 0.4666], ["C", 0.3333, 0.0, 0.4666], ["C", 0.1667, 0.1667, 0.4666], ["C", 0.3333, 0.5, 0.4666], ["C", 0.5, 0.8333, 0.4666], ["C", 0.5, 0.3333, 0.4666], ["C", 0.6667, 0.6667, 0.4666], ["C", 0.8333, 0.0, 0.4666], ["C", 0.6667, 0.1667, 0.4666], ["C", 0.8333, 0.5, 0.4666], ["C", 0.0, 0.8333, 0.4666], ["C", 0.0, 0.3333, 0.4666], ["Si", 0.1667, 0.6667, 0.4261], ["Si", 0.3333, 0.0, 0.4261], ["Si", 0.1667, 0.1667, 0.4261], ["Si", 0.3333, 0.5, 0.4261], ["Si", 0.5, 0.8333, 0.4261], ["Si", 0.5, 0.3333, 0.4261], ["Si", 0.6667, 0.6667, 0.4261], ["Si", 0.8333, 0.0, 0.4261], ["Si", 0.6667, 0.1667, 0.4261], ["Si", 0.8333, 0.5, 0.4261], ["Si", 0.0, 0.8333, 0.4261], ["Si", 0.0, 0.3333, 0.4261], ["C", 1.0, 0.5, 0.4127], ["C", 0.1667, 0.8333, 0.4127], ["C", 0.0, 0.0, 0.4127], ["C", 0.1667, 0.3333, 0.4127], ["C", 0.3333, 0.6667, 0.4127], ["C", 0.3333, 0.1667, 0.4127], ["C", 0.5, 0.5, 0.4127], ["C", 0.6667, 0.8333, 0.4127], ["C", 0.5, 1.0, 0.4127], ["C", 0.6667, 0.3333, 0.4127], ["C", 0.8333, 0.6667, 0.4127], ["C", 0.8333, 0.1667, 0.4127], ["Si", 1.0, 0.5, 0.372], ["Si", 0.1667, 0.8333, 0.372], ["Si", 0.0, 0.0, 0.372], ["Si", 0.1667, 0.3333, 0.372], ["Si", 0.3333, 0.6667, 0.372], ["Si", 0.3333, 0.1667, 0.372], ["Si", 0.5, 0.5, 0.372], ["Si", 0.6667, 0.8333, 0.372], ["Si", 0.5, 1.0, 0.372], ["Si", 0.6667, 0.3333, 0.372], ["Si", 0.8333, 0.6667, 0.372], ["Si", 0.8333, 0.1667, 0.372], ["C", 0.1667, 0.6667, 0.3585], ["C", 0.3333, 0.0, 0.3585], ["C", 0.1667, 0.1667, 0.3585], ["C", 0.3333, 0.5, 0.3585], ["C", 0.5, 0.8333, 0.3585], ["C", 0.5, 0.3333, 0.3585], ["C", 0.6667, 0.6667, 0.3585], ["C", 0.8333, 0.0, 0.3585], ["C", 0.6667, 0.1667, 0.3585], ["C", 0.8333, 0.5, 0.3585], ["C", 0.0, 0.8333, 0.3585], ["C", 0.0, 0.3333, 0.3585], ["H", 0.1667, 0.6667, 0.3355], ["H", 0.3333, 0.0, 0.3355], ["H", 0.1667, 0.1667, 0.3355], ["H", 0.3333, 0.5, 0.3355], ["H", 0.5, 0.8333, 0.3355], ["H", 0.5, 0.3333, 0.3355], ["H", 0.6667, 0.6667, 0.3355], ["H", 0.8333, 0.0, 0.3355], ["H", 0.6667, 0.1667, 0.3355], ["H", 0.8333, 0.5, 0.3355], ["H", 0.0, 0.8333, 0.3355], ["H", 0.0, 0.3333, 0.3355], ["Si", 0.9992, 0.5009, 0.0005], ["Si", 0.1666, 0.8407, 0.9998], ["Si", 0.0011, 0.0047, 0.0009], ["Si", 0.164, 0.336, 0.0006], ["Si", 0.3334, 0.6706, 0.9983], ["Si", 0.3324, 0.1703, 0.0014], ["Si", 0.5038, 0.5044, 0.9996], ["Si", 0.6701, 0.8379, 0.9997], ["Si", 0.4994, 0.0064, 0.0001], ["Si", 0.6682, 0.3405, 0.9994], ["Si", 0.8336, 0.6699, 0.0008], ["Si", 0.8355, 0.1724, 0.001], ["C", 0.167, 0.6714, 0.012], ["C", 0.3332, 0.0032, 0.0143], ["C", 0.1665, 0.1712, 0.0144], ["C", 0.3349, 0.5038, 0.0119], ["C", 0.5007, 0.8372, 0.0122], ["C", 0.5005, 0.3365, 0.0134], ["C", 0.6672, 0.6707, 0.014], ["C", 0.8343, 0.0044, 0.0134], ["C", 0.6675, 0.1722, 0.0128], ["C", 0.8344, 0.5034, 0.0139], ["C", 0.9993, 0.8363, 0.0138], ["C", 0.0005, 0.3371, 0.0153], ["Si", 0.1668, 0.6677, 0.0535], ["Si", 0.3332, 0.0002, 0.0543], ["Si", 0.1665, 0.1676, 0.0545], ["Si", 0.3339, 0.5008, 0.0535], ["Si", 0.4999, 0.8337, 0.0535], ["Si", 0.5002, 0.3339, 0.054], ["Si", 0.6666, 0.6674, 0.0541], ["Si", 0.8336, 0.0006, 0.0541], ["Si", 0.6668, 0.1681, 0.0538], ["Si", 0.8335, 0.5002, 0.0542], ["Si", 0.9998, 0.8336, 0.0542], ["Si", 1.0, 0.3338, 0.0547], ["C", 0.1667, 0.5, 0.0674], ["C", 0.3333, 0.8333, 0.0674], ["C", 0.1667, 1.0, 0.0674], ["C", 0.3333, 0.3333, 0.0674], ["C", 0.5, 0.6667, 0.0674], ["C", 0.5, 0.1667, 0.0674], ["C", 0.6667, 0.5, 0.0674], ["C", 0.8333, 0.8333, 0.0674], ["C", 0.6667, 1.0, 0.0674], ["C", 0.8333, 0.3333, 0.0674], ["C", 0.0, 0.6667, 0.0674], ["C", 0.0, 0.1667, 0.0674], ["Si", 0.1667, 0.5, 0.1081], ["Si", 0.3333, 0.8333, 0.1081], ["Si", 0.1667, 1.0, 0.1081], ["Si", 0.3333, 0.3333, 0.1081], ["Si", 0.5, 0.6667, 0.1081], ["Si", 0.5, 0.1667, 0.1081], ["Si", 0.6667, 0.5, 0.1081], ["Si", 0.8333, 0.8333, 0.1081], ["Si", 0.6667, 1.0, 0.1081], ["Si", 0.8333, 0.3333, 0.1081], ["Si", 0.0, 0.6667, 0.1081], ["Si", 0.0, 0.1667, 0.1081], ["C", 0.1667, 0.6667, 0.1216], ["C", 0.3333, 0.0, 0.1216], ["C", 0.1667, 0.1667, 0.1216], ["C", 0.3333, 0.5, 0.1216], ["C", 0.5, 0.8333, 0.1216], ["C", 0.5, 0.3333, 0.1216], ["C", 0.6667, 0.6667, 0.1216], ["C", 0.8333, 0.0, 0.1216], ["C", 0.6667, 0.1667, 0.1216], ["C", 0.8333, 0.5, 0.1216], ["C", 0.0, 0.8333, 0.1216], ["C", 0.0, 0.3333, 0.1216], ["Si", 0.1667, 0.6667, 0.1621], ["Si", 0.3333, 0.0, 0.1621], ["Si", 0.1667, 0.1667, 0.1621], ["Si", 0.3333, 0.5, 0.1621], ["Si", 0.5, 0.8333, 0.1621], ["Si", 0.5, 0.3333, 0.1621], ["Si", 0.6667, 0.6667, 0.1621], ["Si", 0.8333, 0.0, 0.1621], ["Si", 0.6667, 0.1667, 0.1621], ["Si", 0.8333, 0.5, 0.1621], ["Si", 0.0, 0.8333, 0.1621], ["Si", 0.0, 0.3333, 0.1621], ["C", 1.0, 0.5, 0.1755], ["C", 0.1667, 0.8333, 0.1755], ["C", 0.0, 0.0, 0.1755], ["C", 0.1667, 0.3333, 0.1755], ["C", 0.3333, 0.6667, 0.1755], ["C", 0.3333, 0.1667, 0.1755], ["C", 0.5, 0.5, 0.1755], ["C", 0.6667, 0.8333, 0.1755], ["C", 0.5, 1.0, 0.1755], ["C", 0.6667, 0.3333, 0.1755], ["C", 0.8333, 0.6667, 0.1755], ["C", 0.8333, 0.1667, 0.1755], ["Si", 1.0, 0.5, 0.2162], ["Si", 0.1667, 0.8333, 0.2162], ["Si", 0.0, 0.0, 0.2162], ["Si", 0.1667, 0.3333, 0.2162], ["Si", 0.3333, 0.6667, 0.2162], ["Si", 0.3333, 0.1667, 0.2162], ["Si", 0.5, 0.5, 0.2162], ["Si", 0.6667, 0.8333, 0.2162], ["Si", 0.5, 1.0, 0.2162], ["Si", 0.6667, 0.3333, 0.2162], ["Si", 0.8333, 0.6667, 0.2162], ["Si", 0.8333, 0.1667, 0.2162], ["C", 0.1667, 0.6667, 0.2297], ["C", 0.3333, 0.0, 0.2297], ["C", 0.1667, 0.1667, 0.2297], ["C", 0.3333, 0.5, 0.2297], ["C", 0.5, 0.8333, 0.2297], ["C", 0.5, 0.3333, 0.2297], ["C", 0.6667, 0.6667, 0.2297], ["C", 0.8333, 0.0, 0.2297], ["C", 0.6667, 0.1667, 0.2297], ["C", 0.8333, 0.5, 0.2297], ["C", 0.0, 0.8333, 0.2297], ["C", 0.0, 0.3333, 0.2297], ["H", 0.1667, 0.6667, 0.2527], ["H", 0.3333, 0.0, 0.2527], ["H", 0.1667, 0.1667, 0.2527], ["H", 0.3333, 0.5, 0.2527], ["H", 0.5, 0.8333, 0.2527], ["H", 0.5, 0.3333, 0.2527], ["H", 0.6667, 0.6667, 0.2527], ["H", 0.8333, 0.0, 0.2527], ["H", 0.6667, 0.1667, 0.2527], ["H", 0.8333, 0.5, 0.2527], ["H", 0.0, 0.8333, 0.2527], ["H", 0.0, 0.3333, 0.2527], ["O", 0.8362, 0.6924, 0.7579], ["O", 0.0264, 0.5179, 0.624], ["Si", 0.2407, 0.4452, 0.7928], ["O", 0.324, 0.8485, 0.768], ["O", 0.8012, 0.8889, 0.7146], ["Si", 0.3459, 0.2266, 0.8085], ["Si", 0.1952, 0.1494, 0.8936], ["O", 0.8542, 0.6304, 0.868], ["O", 0.2575, 0.4025, 0.7068], ["O", 0.2361, 0.0646, 0.8213], ["Si", 0.1669, 0.0156, 0.9528], ["O", 0.6623, 0.7186, 0.6683], ["O", 0.4579, 0.7965, 0.8645], ["O", 0.3662, 0.8521, 0.9214], ["Si", 0.2124, 0.3773, 0.6728], ["Si", 0.9198, 0.0238, 0.8521], ["Mg", 0.7029, 0.1244, 0.8404], ["Si", 0.8092, 0.8675, 0.6804], ["O", 0.8527, 0.191, 0.966], ["O", 0.0007, 0.0164, 0.6232], ["O", 0.3191, 0.6766, 0.6238], ["O", 0.3287, 0.6698, 0.9633], ["O", 0.1555, 0.1383, 0.7296], ["O", 0.3109, 0.1554, 0.9666], ["O", 0.2162, 0.3736, 0.7619], ["O", 0.8132, 0.0786, 0.7728], ["Si", 0.888, 0.7167, 0.8375], ["O", 0.8287, 0.0075, 0.6625], ["Si", 0.3561, 0.6964, 0.9289], ["O", 0.1747, 0.5039, 0.6658], ["O", 0.7729, 0.6079, 0.8144], ["O", 0.1298, 0.8766, 0.7147], ["Si", 0.2338, 0.058, 0.7131], ["O", 0.6996, 0.4149, 0.7744], ["Si", 0.9819, 0.1433, 0.6401], ["O", 0.8084, 0.6809, 0.623], ["O", 0.5937, 0.5853, 0.8656], ["O", 0.5232, 0.0083, 0.6251], ["O", 0.6618, 0.8229, 0.62], ["O", 0.6319, 0.3561, 0.8765], ["O", 0.8422, 0.5105, 0.6706], ["Si", 0.7196, 0.5821, 0.7789], ["O", 0.1391, 0.3346, 0.9657], ["Si", 0.9941, 0.3327, 0.9526], ["Mg", 0.6333, 0.7908, 0.8758], ["Si", 0.402, 0.9384, 0.7382], ["O", 0.0502, 0.0642, 0.875], ["O", 0.5751, 0.0112, 0.7447], ["O", 0.1072, 0.3998, 0.8649], ["O", 0.2461, 0.8977, 0.8655], ["O", 0.0501, 0.7703, 0.8247], ["Si", 0.1738, 0.6244, 0.643], ["O", 0.6721, 0.3687, 0.9643], ["O", 0.5585, 0.889, 0.796], ["Si", 0.6922, 0.5297, 0.8822], ["Si", 0.5766, 0.276, 0.7901], ["O", 0.2185, 0.3049, 0.904], ["O", 0.9944, 0.3301, 0.9182], ["O", 0.0213, 0.0089, 0.966], ["O", 0.506, 0.1381, 0.9144], ["Si", 0.3841, 0.7923, 0.7938], ["O", 0.8183, 0.6537, 0.9658], ["O", 0.3738, 0.0699, 0.7302], ["O", 0.0433, 0.5973, 0.7181], ["O", 0.699, 0.3424, 0.6241], ["Si", 0.3976, 0.8984, 0.8588], ["Si", 0.0061, 0.3239, 0.8364], ["Mg", 0.9088, 0.77, 0.7216], ["Si", 0.1512, 0.2958, 0.731], ["O", 0.5628, 0.561, 0.7847], ["O", 0.6883, 0.5332, 0.917], ["O", 0.5483, 0.3087, 0.6686], ["O", 0.1248, 0.2941, 0.6222], ["O", 0.096, 0.4171, 0.8086], ["O", 0.777, 0.8482, 0.908], ["O", 0.1573, 0.7238, 0.6691], ["Si", 0.5, 0.1965, 0.8827], ["O", 0.7604, 0.9973, 0.8594], ["O", 0.758, 0.2442, 0.6741], ["O", 0.4081, 0.2066, 0.7779], ["O", 0.2793, 0.1162, 0.6809], ["O", 0.3363, 0.624, 0.7951], ["O", 0.5135, 0.7172, 0.9214], ["Si", 0.7145, 0.3565, 0.6593], ["O", 0.5159, 0.3061, 0.8221], ["O", 0.062, 0.221, 0.6705], ["O", 0.1666, 0.8701, 0.9648], ["O", 0.8546, 0.3135, 0.8395], ["Mg", 0.6846, 0.0671, 0.6498], ["O", 0.5291, 0.5334, 0.6225], ["Si", 0.3838, 0.2426, 0.6578], ["O", 0.9896, 0.2666, 0.725], ["Mg", 0.938, 0.4088, 0.6974], ["O", 0.4963, 0.0224, 0.9656], ["O", 0.932, 0.8233, 0.6784], ["O", 0.9952, 0.4771, 0.9655], ["Mg", 0.5495, 0.5198, 0.8253], ["O", 0.3483, 0.1759, 0.6255], ["O", 0.9933, 0.1643, 0.831], ["Si", 0.6741, 0.8585, 0.9306], ["Si", 0.2022, 0.9058, 0.832], ["O", 0.3468, 0.189, 0.8771], ["O", 0.178, 0.039, 0.9191], ["O", 0.8826, 0.8652, 0.8396], ["Si", 0.6597, 0.6838, 0.6348], ["O", 0.1311, 0.7921, 0.6225], ["O", 0.6865, 0.8454, 0.9651], ["O", 0.3341, 0.864, 0.822], ["O", 0.237, 0.5651, 0.9101], ["Mg", 0.9659, 0.7081, 0.6512], ["Si", 0.6526, 0.0364, 0.7764], ["Si", 0.6771, 0.5153, 0.9511], ["O", 0.6507, 0.9984, 0.9247], ["Mg", 0.853, 0.0664, 0.7333], ["O", 0.5171, 0.077, 0.8607], ["Si", 0.5067, 0.0063, 0.9315], ["Si", 0.165, 0.7416, 0.7042], ["O", 0.5308, 0.5093, 0.9646], ["Si", 0.1408, 0.4009, 0.8984], ["O", 0.3098, 0.3588, 0.8125], ["O", 0.6222, 0.1518, 0.7959], ["O", 0.8524, 0.1646, 0.6226], ["O", 0.3369, 0.8161, 0.7134], ["O", 0.3462, 0.3714, 0.659]]}, "structure_after_r2scan": {"lattice_angstrom": [[9.228, 5.328, 0.0], [-9.228, 5.328, 0.0], [0.0, 0.0, 46.589]], "sites_fractional": [["Si", 0.0046, 0.5024, 0.5881], ["Si", 0.1619, 0.8258, 0.5891], ["Si", 0.0011, 0.0009, 0.5878], ["Si", 0.1604, 0.3258, 0.5881], ["Si", 0.3322, 0.669, 0.5877], ["Si", 0.3345, 0.1649, 0.59], ["Si", 0.5005, 0.501, 0.5874], ["Si", 0.6646, 0.8335, 0.585], ["Si", 0.5023, 0.9997, 0.5907], ["Si", 0.6717, 0.3332, 0.5893], ["Si", 0.8295, 0.6683, 0.5868], ["Si", 0.835, 0.1666, 0.587], ["C", 0.1671, 0.6656, 0.5733], ["C", 0.3324, 0.9973, 0.5769], ["C", 0.1695, 0.1651, 0.5746], ["C", 0.3304, 0.4975, 0.5762], ["C", 0.4983, 0.8335, 0.5743], ["C", 0.5021, 0.3328, 0.5763], ["C", 0.6649, 0.6659, 0.5727], ["C", 0.8341, 0.0001, 0.5738], ["C", 0.6678, 0.1667, 0.5752], ["C", 0.8355, 0.5024, 0.5758], ["C", 0.9986, 0.8334, 0.5752], ["C", 0.9992, 0.3341, 0.5742], ["Si", 0.1668, 0.6665, 0.5338], ["Si", 0.3331, 0.9992, 0.5354], ["Si", 0.1676, 0.1661, 0.5343], ["Si", 0.3323, 0.4992, 0.5347], ["Si", 0.499, 0.8336, 0.5341], ["Si", 0.5003, 0.3327, 0.5349], ["Si", 0.6664, 0.6663, 0.5332], ["Si", 0.8336, 0.0002, 0.5337], ["Si", 0.6666, 0.1665, 0.5346], ["Si", 0.8339, 0.5003, 0.5345], ["Si", 0.0001, 0.8337, 0.5344], ["Si", 0.9998, 0.3338, 0.534], ["C", 0.1667, 0.5, 0.5208], ["C", 0.3333, 0.8333, 0.5208], ["C", 0.1667, 1.0, 0.5208], ["C", 0.3333, 0.3333, 0.5208], ["C", 0.5, 0.6667, 0.5208], ["C", 0.5, 0.1667, 0.5208], ["C", 0.6667, 0.5, 0.5208], ["C", 0.8333, 0.8333, 0.5208], ["C", 0.6667, 1.0, 0.5208], ["C", 0.8333, 0.3333, 0.5208], ["C", 0.0, 0.6667, 0.5208], ["C", 0.0, 0.1667, 0.5208], ["Si", 0.1667, 0.5, 0.4801], ["Si", 0.3333, 0.8333, 0.4801], ["Si", 0.1667, 1.0, 0.4801], ["Si", 0.3333, 0.3333, 0.4801], ["Si", 0.5, 0.6667, 0.4801], ["Si", 0.5, 0.1667, 0.4801], ["Si", 0.6667, 0.5, 0.4801], ["Si", 0.8333, 0.8333, 0.4801], ["Si", 0.6667, 1.0, 0.4801], ["Si", 0.8333, 0.3333, 0.4801], ["Si", 0.0, 0.6667, 0.4801], ["Si", 0.0, 0.1667, 0.4801], ["C", 0.1667, 0.6667, 0.4666], ["C", 0.3333, 0.0, 0.4666], ["C", 0.1667, 0.1667, 0.4666], ["C", 0.3333, 0.5, 0.4666], ["C", 0.5, 0.8333, 0.4666], ["C", 0.5, 0.3333, 0.4666], ["C", 0.6667, 0.6667, 0.4666], ["C", 0.8333, 0.0, 0.4666], ["C", 0.6667, 0.1667, 0.4666], ["C", 0.8333, 0.5, 0.4666], ["C", 0.0, 0.8333, 0.4666], ["C", 0.0, 0.3333, 0.4666], ["Si", 0.1667, 0.6667, 0.4261], ["Si", 0.3333, 0.0, 0.4261], ["Si", 0.1667, 0.1667, 0.4261], ["Si", 0.3333, 0.5, 0.4261], ["Si", 0.5, 0.8333, 0.4261], ["Si", 0.5, 0.3333, 0.4261], ["Si", 0.6667, 0.6667, 0.4261], ["Si", 0.8333, 0.0, 0.4261], ["Si", 0.6667, 0.1667, 0.4261], ["Si", 0.8333, 0.5, 0.4261], ["Si", 0.0, 0.8333, 0.4261], ["Si", 0.0, 0.3333, 0.4261], ["C", 1.0, 0.5, 0.4127], ["C", 0.1667, 0.8333, 0.4127], ["C", 0.0, 0.0, 0.4127], ["C", 0.1667, 0.3333, 0.4127], ["C", 0.3333, 0.6667, 0.4127], ["C", 0.3333, 0.1667, 0.4127], ["C", 0.5, 0.5, 0.4127], ["C", 0.6667, 0.8333, 0.4127], ["C", 0.5, 1.0, 0.4127], ["C", 0.6667, 0.3333, 0.4127], ["C", 0.8333, 0.6667, 0.4127], ["C", 0.8333, 0.1667, 0.4127], ["Si", 1.0, 0.5, 0.372], ["Si", 0.1667, 0.8333, 0.372], ["Si", 0.0, 0.0, 0.372], ["Si", 0.1667, 0.3333, 0.372], ["Si", 0.3333, 0.6667, 0.372], ["Si", 0.3333, 0.1667, 0.372], ["Si", 0.5, 0.5, 0.372], ["Si", 0.6667, 0.8333, 0.372], ["Si", 0.5, 1.0, 0.372], ["Si", 0.6667, 0.3333, 0.372], ["Si", 0.8333, 0.6667, 0.372], ["Si", 0.8333, 0.1667, 0.372], ["C", 0.1667, 0.6667, 0.3585], ["C", 0.3333, 0.0, 0.3585], ["C", 0.1667, 0.1667, 0.3585], ["C", 0.3333, 0.5, 0.3585], ["C", 0.5, 0.8333, 0.3585], ["C", 0.5, 0.3333, 0.3585], ["C", 0.6667, 0.6667, 0.3585], ["C", 0.8333, 0.0, 0.3585], ["C", 0.6667, 0.1667, 0.3585], ["C", 0.8333, 0.5, 0.3585], ["C", 0.0, 0.8333, 0.3585], ["C", 0.0, 0.3333, 0.3585], ["H", 0.1667, 0.6667, 0.3355], ["H", 0.3333, 0.0, 0.3355], ["H", 0.1667, 0.1667, 0.3355], ["H", 0.3333, 0.5, 0.3355], ["H", 0.5, 0.8333, 0.3355], ["H", 0.5, 0.3333, 0.3355], ["H", 0.6667, 0.6667, 0.3355], ["H", 0.8333, 0.0, 0.3355], ["H", 0.6667, 0.1667, 0.3355], ["H", 0.8333, 0.5, 0.3355], ["H", 0.0, 0.8333, 0.3355], ["H", 0.0, 0.3333, 0.3355], ["Si", 0.998, 0.4971, 0.0003], ["Si", 0.1657, 0.836, 0.0001], ["Si", 0.0002, 0.0008, 0.0009], ["Si", 0.163, 0.332, 0.0006], ["Si", 0.3325, 0.6662, 0.9984], ["Si", 0.3314, 0.1663, 0.0012], ["Si", 0.5026, 0.5004, 0.9995], ["Si", 0.6688, 0.834, 0.9999], ["Si", 0.4978, 0.0009, 0.0002], ["Si", 0.6666, 0.3356, 0.9997], ["Si", 0.8321, 0.6656, 0.0005], ["Si", 0.8337, 0.168, 0.001], ["C", 0.1662, 0.6674, 0.0118], ["C", 0.3328, 0.9999, 0.0142], ["C", 0.1658, 0.168, 0.0143], ["C", 0.3339, 0.5001, 0.0118], ["C", 0.4995, 0.8331, 0.0122], ["C", 0.4991, 0.3328, 0.0134], ["C", 0.6664, 0.6674, 0.0138], ["C", 0.8334, 0.0008, 0.0133], ["C", 0.6657, 0.1676, 0.0127], ["C", 0.8337, 0.4999, 0.0137], ["C", 0.9979, 0.8322, 0.0137], ["C", 0.9993, 0.3336, 0.0151], ["Si", 0.1666, 0.6669, 0.0535], ["Si", 0.3332, 0.9998, 0.0543], ["Si", 0.1663, 0.1671, 0.0544], ["Si", 0.3337, 0.5, 0.0534], ["Si", 0.4996, 0.8328, 0.0535], ["Si", 0.4997, 0.3331, 0.054], ["Si", 0.6665, 0.6668, 0.054], ["Si", 0.8336, 0.0001, 0.0541], ["Si", 0.6664, 0.1673, 0.0538], ["Si", 0.8335, 0.4997, 0.0541], ["Si", 0.9993, 0.8327, 0.0541], ["Si", 0.9997, 0.3332, 0.0547], ["C", 0.1667, 0.5, 0.0674], ["C", 0.3333, 0.8333, 0.0674], ["C", 0.1667, 1.0, 0.0674], ["C", 0.3333, 0.3333, 0.0674], ["C", 0.5, 0.6667, 0.0674], ["C", 0.5, 0.1667, 0.0674], ["C", 0.6667, 0.5, 0.0674], ["C", 0.8333, 0.8333, 0.0674], ["C", 0.6667, 1.0, 0.0674], ["C", 0.8333, 0.3333, 0.0674], ["C", 0.0, 0.6667, 0.0674], ["C", 0.0, 0.1667, 0.0674], ["Si", 0.1667, 0.5, 0.1081], ["Si", 0.3333, 0.8333, 0.1081], ["Si", 0.1667, 1.0, 0.1081], ["Si", 0.3333, 0.3333, 0.1081], ["Si", 0.5, 0.6667, 0.1081], ["Si", 0.5, 0.1667, 0.1081], ["Si", 0.6667, 0.5, 0.1081], ["Si", 0.8333, 0.8333, 0.1081], ["Si", 0.6667, 1.0, 0.1081], ["Si", 0.8333, 0.3333, 0.1081], ["Si", 0.0, 0.6667, 0.1081], ["Si", 0.0, 0.1667, 0.1081], ["C", 0.1667, 0.6667, 0.1216], ["C", 0.3333, 0.0, 0.1216], ["C", 0.1667, 0.1667, 0.1216], ["C", 0.3333, 0.5, 0.1216], ["C", 0.5, 0.8333, 0.1216], ["C", 0.5, 0.3333, 0.1216], ["C", 0.6667, 0.6667, 0.1216], ["C", 0.8333, 0.0, 0.1216], ["C", 0.6667, 0.1667, 0.1216], ["C", 0.8333, 0.5, 0.1216], ["C", 0.0, 0.8333, 0.1216], ["C", 0.0, 0.3333, 0.1216], ["Si", 0.1667, 0.6667, 0.1621], ["Si", 0.3333, 0.0, 0.1621], ["Si", 0.1667, 0.1667, 0.1621], ["Si", 0.3333, 0.5, 0.1621], ["Si", 0.5, 0.8333, 0.1621], ["Si", 0.5, 0.3333, 0.1621], ["Si", 0.6667, 0.6667, 0.1621], ["Si", 0.8333, 0.0, 0.1621], ["Si", 0.6667, 0.1667, 0.1621], ["Si", 0.8333, 0.5, 0.1621], ["Si", 0.0, 0.8333, 0.1621], ["Si", 0.0, 0.3333, 0.1621], ["C", 1.0, 0.5, 0.1755], ["C", 0.1667, 0.8333, 0.1755], ["C", 0.0, 0.0, 0.1755], ["C", 0.1667, 0.3333, 0.1755], ["C", 0.3333, 0.6667, 0.1755], ["C", 0.3333, 0.1667, 0.1755], ["C", 0.5, 0.5, 0.1755], ["C", 0.6667, 0.8333, 0.1755], ["C", 0.5, 1.0, 0.1755], ["C", 0.6667, 0.3333, 0.1755], ["C", 0.8333, 0.6667, 0.1755], ["C", 0.8333, 0.1667, 0.1755], ["Si", 1.0, 0.5, 0.2162], ["Si", 0.1667, 0.8333, 0.2162], ["Si", 0.0, 0.0, 0.2162], ["Si", 0.1667, 0.3333, 0.2162], ["Si", 0.3333, 0.6667, 0.2162], ["Si", 0.3333, 0.1667, 0.2162], ["Si", 0.5, 0.5, 0.2162], ["Si", 0.6667, 0.8333, 0.2162], ["Si", 0.5, 1.0, 0.2162], ["Si", 0.6667, 0.3333, 0.2162], ["Si", 0.8333, 0.6667, 0.2162], ["Si", 0.8333, 0.1667, 0.2162], ["C", 0.1667, 0.6667, 0.2297], ["C", 0.3333, 0.0, 0.2297], ["C", 0.1667, 0.1667, 0.2297], ["C", 0.3333, 0.5, 0.2297], ["C", 0.5, 0.8333, 0.2297], ["C", 0.5, 0.3333, 0.2297], ["C", 0.6667, 0.6667, 0.2297], ["C", 0.8333, 0.0, 0.2297], ["C", 0.6667, 0.1667, 0.2297], ["C", 0.8333, 0.5, 0.2297], ["C", 0.0, 0.8333, 0.2297], ["C", 0.0, 0.3333, 0.2297], ["H", 0.1667, 0.6667, 0.2527], ["H", 0.3333, 0.0, 0.2527], ["H", 0.1667, 0.1667, 0.2527], ["H", 0.3333, 0.5, 0.2527], ["H", 0.5, 0.8333, 0.2527], ["H", 0.5, 0.3333, 0.2527], ["H", 0.6667, 0.6667, 0.2527], ["H", 0.8333, 0.0, 0.2527], ["H", 0.6667, 0.1667, 0.2527], ["H", 0.8333, 0.5, 0.2527], ["H", 0.0, 0.8333, 0.2527], ["H", 0.0, 0.3333, 0.2527], ["O", 0.8126, 0.6565, 0.7565], ["O", 0.0244, 0.5127, 0.6237], ["Si", 0.2241, 0.4157, 0.7933], ["O", 0.3091, 0.821, 0.7685], ["O", 0.7968, 0.8719, 0.7148], ["Si", 0.3294, 0.1954, 0.8093], ["Si", 0.1862, 0.1285, 0.8939], ["O", 0.8433, 0.602, 0.8674], ["O", 0.2439, 0.3947, 0.7073], ["O", 0.2194, 0.0323, 0.8217], ["Si", 0.165, 0.0065, 0.9532], ["O", 0.6573, 0.7099, 0.6683], ["O", 0.4453, 0.7687, 0.8644], ["O", 0.3626, 0.836, 0.9202], ["Si", 0.2091, 0.3748, 0.6727], ["Si", 0.9098, 0.9952, 0.8528], ["Mg", 0.6911, 0.0933, 0.8423], ["Si", 0.8064, 0.8565, 0.6804], ["O", 0.8499, 0.1848, 0.9659], ["O", 0.9992, 0.0133, 0.6231], ["O", 0.3196, 0.6765, 0.6229], ["O", 0.3282, 0.6616, 0.9632], ["O", 0.1482, 0.1237, 0.7284], ["O", 0.3088, 0.1482, 0.9663], ["O", 0.2022, 0.3486, 0.7621], ["O", 0.7984, 0.0501, 0.7733], ["Si", 0.8784, 0.6891, 0.837], ["O", 0.8279, 0.9988, 0.6632], ["Si", 0.3536, 0.6813, 0.9289], ["O", 0.1846, 0.5072, 0.6644], ["O", 0.7592, 0.5845, 0.8141], ["O", 0.1177, 0.858, 0.7149], ["Si", 0.2237, 0.0388, 0.7128], ["O", 0.684, 0.3832, 0.7758], ["Si", 0.982, 0.1414, 0.6396], ["O", 0.8039, 0.6746, 0.6229], ["O", 0.5844, 0.5613, 0.8659], ["O", 0.5215, 0.0042, 0.6246], ["O", 0.6594, 0.8183, 0.6201], ["O", 0.6201, 0.3319, 0.8763], ["O", 0.8314, 0.4954, 0.6708], ["Si", 0.7015, 0.5499, 0.7788], ["O", 0.1372, 0.3286, 0.9656], ["Si", 0.9919, 0.3262, 0.9529], ["Mg", 0.6176, 0.7614, 0.878], ["Si", 0.3868, 0.9146, 0.7389], ["O", 0.0394, 0.0426, 0.8761], ["O", 0.5596, 0.987, 0.7457], ["O", 0.1017, 0.3777, 0.865], ["O", 0.2301, 0.8671, 0.8658], ["O", 0.039, 0.735, 0.824], ["Si", 0.1737, 0.6252, 0.6419], ["O", 0.6687, 0.3593, 0.9644], ["O", 0.5431, 0.8576, 0.796], ["Si", 0.683, 0.5053, 0.8824], ["Si", 0.5612, 0.2444, 0.7915], ["O", 0.212, 0.2849, 0.9042], ["O", 0.9913, 0.3193, 0.9184], ["O", 0.0202, 0.0028, 0.9658], ["O", 0.4957, 0.1204, 0.9147], ["Si", 0.3689, 0.7635, 0.7943], ["O", 0.8148, 0.6454, 0.9654], ["O", 0.3609, 0.0472, 0.7305], ["O", 0.0289, 0.5792, 0.7176], ["O", 0.6944, 0.3369, 0.6239], ["Si", 0.3831, 0.87, 0.8601], ["Si", 0.9941, 0.2962, 0.8375], ["Mg", 0.8935, 0.7419, 0.7208], ["Si", 0.1397, 0.2785, 0.7305], ["O", 0.5436, 0.5252, 0.7852], ["O", 0.6823, 0.5148, 0.917], ["O", 0.5389, 0.2913, 0.6685], ["O", 0.1244, 0.2903, 0.622], ["O", 0.0791, 0.3863, 0.8091], ["O", 0.7738, 0.8336, 0.9084], ["O", 0.1477, 0.7127, 0.6693], ["Si", 0.4876, 0.1728, 0.8827], ["O", 0.7471, 0.9613, 0.8591], ["O", 0.7482, 0.2289, 0.6735], ["O", 0.3931, 0.1735, 0.779], ["O", 0.2714, 0.0963, 0.6805], ["O", 0.3193, 0.5949, 0.7958], ["O", 0.5125, 0.7052, 0.9212], ["Si", 0.7047, 0.3417, 0.659], ["O", 0.4992, 0.2761, 0.8231], ["O", 0.055, 0.2212, 0.6703], ["O", 0.1652, 0.8618, 0.965], ["O", 0.8417, 0.283, 0.8415], ["Mg", 0.6811, 0.0526, 0.6493], ["O", 0.5231, 0.5287, 0.6225], ["Si", 0.3746, 0.2273, 0.658], ["O", 0.9764, 0.2465, 0.7254], ["Mg", 0.923, 0.3897, 0.697], ["O", 0.4915, 0.0065, 0.9654], ["O", 0.9254, 0.8075, 0.6779], ["O", 0.9941, 0.4716, 0.9652], ["Mg", 0.5356, 0.4918, 0.826], ["O", 0.3407, 0.1684, 0.6253], ["O", 0.9802, 0.1365, 0.8318], ["Si", 0.6734, 0.8485, 0.9309], ["Si", 0.1875, 0.8739, 0.8322], ["O", 0.3345, 0.1645, 0.8762], ["O", 0.1739, 0.0208, 0.9193], ["O", 0.8882, 0.8446, 0.8392], ["Si", 0.6556, 0.6779, 0.6347], ["O", 0.1319, 0.7834, 0.6227], ["O", 0.6834, 0.8396, 0.9652], ["O", 0.3218, 0.8365, 0.8225], ["O", 0.2385, 0.5482, 0.9098], ["Mg", 0.958, 0.6918, 0.6506], ["Si", 0.6376, 0.007, 0.7772], ["Si", 0.6736, 0.5052, 0.9513], ["O", 0.6459, 0.9853, 0.9237], ["Mg", 0.8433, 0.0465, 0.7339], ["O", 0.5025, 0.0491, 0.8616], ["Si", 0.5011, 0.9904, 0.9315], ["Si", 0.1528, 0.7239, 0.7041], ["O", 0.5286, 0.5023, 0.9644], ["Si", 0.1366, 0.3833, 0.8986], ["O", 0.2905, 0.3252, 0.8127], ["O", 0.6075, 0.1211, 0.7973], ["O", 0.8501, 0.1585, 0.6226], ["O", 0.3233, 0.7941, 0.7138], ["O", 0.3401, 0.3575, 0.6608]]}, "definitions": "The barrier for holes is the channel's valence edge less the insulator's, and that for electrons is the insulator's conduction edge less the channel's. By our own rule, the glass's valence edge passes over one filled level for every 20 anions, which in oxides usually puts it 0.2 to 0.7 eV under the highest, and with nitrogen can put it further. Its conduction edge passes over up to as many empty levels that are spread over fewer than ten atoms.", "run_times": ["r²SCAN and HSE06 on the channel's crystal (8 atoms): 8 s on 16 vCPUs (Intel Xeon).", "melt, quench and vibrations of the glass with PET-MAD, 6 runs (112 atoms): 4,597 to 8,632 s each on 4 vCPUs (AMD EPYC).", "r²SCAN relaxation of the glass in the DFT code, 6 runs (112 atoms): 106 to 1,488 s each on 16 vCPUs (AMD EPYC, Intel Xeon).", "levels of the glass in the DFT code, once with HSE06 and twice with dielectric-dependent PBE0, 6 runs (112 atoms): 199 to 477 s each on 16 vCPUs (AMD EPYC, Intel Xeon).", "melt and quench of the insulator on the channel with PET-MAD, 10 runs (292 atoms): 1,307 to 2,851 s each on 16 vCPUs (AMD EPYC).", "r²SCAN relaxation of the stack in the DFT code, 10 runs (388 atoms): 196 to 830 s each on 16 vCPUs (AMD EPYC, Intel Xeon)."]}